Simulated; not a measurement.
{"material": "rutile TiO₂, stress-free", "wanted": "its permittivity, soft modes and gap, as a capacitor's dielectric", "series": ["rutile MO₂, stress-free: M changes"], "method": "Plane-wave PAW DFT in VASP 6.6.1 (a patched build, r10), at 0 K and without spin, in a neutral periodic cell, Ti₈O₁₆. It has a cutoff of 600 eV, mostly the GW potentials, a correction for Pulay stress, and 16 k-points, moved a quarter of a step off Γ. The learned potential PET-MAD searched for distortions from 34 shaken starts, and PBEsol relaxed its lowest minimum. Each functional relaxed the atoms and the lattice itself, and went on downhill wherever a vibration at Γ was unstable, alone or with a strain, whose stiffness was taken from the learned potential. So only distortions with this cell's period were tried. Force constants are by central differences: along all 69 directions in PBEsol, and along the soft and polar ones (15 in r²SCAN+rVV10 and 15 in the LDA) in the others, with PBEsol's between the rest. Optical permittivities and Born charges are by perturbation theory, which VASP doesn't have for meta-GGAs. So each permittivity that is labelled r²SCAN+rVV10 has that functional's structure and forces, but PBEsol's optical part and Born charges on that structure. For fields of 1 MV/cm, the atoms are relaxed at fixed strain under the field's forces on their zero-field Born charges, with the symmetry that the field leaves. Gaps are on a finer mesh through Γ. A hybrid's is for the r²SCAN+rVV10 structure, as PBEsol's gap there plus the hybrid's change from it on a coarse mesh. The dielectric-dependent hybrid is PBE0 with its share of exact exchange set to 1 over PBEsol's mean optical permittivity there. G₀W₀'s gap is likewise PBEsol's plus its change, from PBEsol's orbitals in the primitive cell, with full-frequency screening and the basis extrapolated from cutoffs of 250 and 400 eV.", "definitions": "Permittivities are relative and at fixed strain, for one domain with classical ions at 0 K, and have no part from moving walls, hopping defects or carriers. a, b and c are the conventional axes of the ideal rutile structure, as this cell deforms them. Where it shears them, values along a, b and c are along the three perpendicular directions that lie nearest to them. A mean is a third of the trace. A numerical range is for every force constant being 0.1 eV/Å² stiffer or softer, and a permittivity is given as over a value where a direction that carries a dipole is too flat to resolve. The permittivity between two fields is the change in electric displacement over the change in field, each applied to the relaxed cell. An axis's soft mode is the lowest transverse vibration that gives at least a tenth of the ions' permittivity along it, or else the one that gives most. Where several give about a tenth, a slight change in the forces can change which that is. A negative frequency is an imaginary one. A polar distortion is one that allows a polarisation which the ions on their ideal sites wouldn't, and may be only a dopant's off-centring. Shifts are from the nearest ideal sites, less the anions' mean shift. Their polarisation has no part from the electrons, and includes that of the atoms that move around a dopant or vacancy, which isn't ferroelectricity. Space groups hold within 0.012 Å, and coordinations are Hoppe's effective ones. A cell's framework is the bonds of the cations on Ti's sites, up to 1.3 times each one's mean length. The cell counts as its phase while it keeps most of the ideal framework's bonds, gains few others, and keeps roughly its shape, so it may be tilted, distorted, or rebuilt around a dopant.", "known_errors": ["Against measurements, where the first method is judged by marks that were set beforehand. In these checks alone, a cell with any polar distortion counts as having a 1/ε of 0, since none of the measured crystals is ferroelectric.", "1/ε of rutile, anatase, SnO₂ and GeO₂ at room temperature, in r²SCAN+rVV10, PBEsol and the LDA: 7 values are off by a mean 27%, 31% and 21%, or with signs −23%, −31% and −19% (mark 20%). That misses.", "1/ε of rutile, titanates and BaZrO₃ under 50 K, in r²SCAN+rVV10, PBEsol and the LDA: 6 values are off by a mean 32%, 49% and 31%, or with signs −27%, −49% and −2.7% (mark 20%). That misses.", "1/ε between undoped oxides or their axes, in r²SCAN+rVV10, PBEsol and the LDA: 20 changes are off by 23%, 24% and 26% of their mean size (mark 50%); the sign is right in 20, 20 and 20 of 20 (mark 80%). That passes. Scored again afterwards, with each polar cell's own permittivity: 20 changes are off by 24%, 26% and 26% of their mean size; the sign is right in 20, 19 and 20 of 20.", "SrTiO₃'s permittivity between ±1 MV/cm at room temperature, from a fit that is probably extrapolated, and which of two directions in rutile a field lowers more, in r²SCAN+rVV10, PBEsol and the LDA: 1 value is off by 39%, 54% and 17%, or with signs 39%, 54% and 17% (mark 30%); the sign is right in 1, 1 and 1 of 1 (mark 100%). That misses.", "Undoped oxides' soft modes at room temperature, in r²SCAN+rVV10, PBEsol and the LDA: 11 values are off by a mean 17%, 27% and 15%, or with signs −14%, −27% and −9% (mark 15%). That misses.", "Undoped oxides' lattice constants at room temperature, in r²SCAN+rVV10, PBEsol and the LDA: 12 values are off by a mean 0.2%, 0.3% and 1.2%, or with signs −0.2%, −0.3% and −1.2% (mark 0.5%). That passes.", "Undoped oxides' optical permittivity, which for the first method is PBEsol's on its structure, in r²SCAN+rVV10, PBEsol and the LDA: 7 values are off by a mean 15%, 16% and 15%, or with signs 15%, 16% and 15% (mark 10%). That misses.", "Undoped oxides' gaps, mostly optical ones, in HSE06, the dielectric-dependent hybrid, r²SCAN+rVV10, PBEsol and the LDA: 18 values are off by a mean 8%, 6%, 29%, 42% and 40%, or with signs −2.6%, 3.0%, −29%, −42% and −40% (mark 10%); 11 changes are off by 38%, 20%, 38%, 48% and 43% of their mean size (mark 50%); the sign is right in 10, 11, 10, 9 and 10 of 11 (mark 80%). That passes.", "Undoped rutile TiO₂ is much too soft here. Its permittivity in r²SCAN+rVV10 is about 270 along a and 440 along c, against a measured 90 and 167 at room temperature, and 115 and 251 at 4 K (Samara and Peercy). So it probably turns polar too readily with strain or dopants. In PBEsol even the stress-free crystal distorts, by its vibration at (½, ½, ¼), which the real one doesn't.", "A ferroelectric cell's permittivity is that of one frozen domain. So a dopant or strain that makes it more polar can lower it here, and yet raise it at room temperature, by bringing the Curie point nearer. No such permittivity has a check against measurements.", "A finer k-mesh moved a soft mode's force constant by up to 0.1 eV/Å² in rutile, anatase and SrTiO₃, which is about 3% of a permittivity of 100, and 30% of one of 1,000. Equivalent axes can differ by as much. Four cases were repeated whole on finer meshes, which moved their gaps by under 1%.", "In the first 63 repeats in Quantum ESPRESSO, with other potentials, PBEsol's 1/ε differed by a median 3%. Soft crystals differed more: KTaO₃'s permittivity was about 330 here and 2,500 there, and BaO's 109 and 75.", "The learned potential slightly favours polar forms. Of the first 135 cells that were searched again from another seed, two ended lower, by 1 and 4 meV per formula unit. "], "doubts": ["Some of these results are doubtful; see the notes after them."], "static_permittivity_along_a_b_c": {"r²SCAN+rVV10": [271, 271, 440], "PBEsol": [285, 285, 850], "LDA": [197, 197, 334]}, "mean_static_permittivity": {"r²SCAN+rVV10": 327, "PBEsol": 475, "LDA": 243}, "optical_permittivity_along_a_b_c": {"PBEsol on the r²SCAN+rVV10 structure": [7.4, 7.4, 8.86], "PBEsol": [7.29, 7.29, 8.8], "LDA": [7.44, 7.44, 8.87]}, "along c (the most polarisable axis in PBEsol)": {"static_permittivity's_numerical_range": {"r²SCAN+rVV10": [406, 479], "PBEsol": [730, 1030], "LDA": [315, 356]}, "permittivity_between_fields_of_±1_MV_per_cm": {"r²SCAN+rVV10": 304, "PBEsol": 415, "LDA": 272}, "polarisation_gained_in_each_field_uC_per_cm2": {"r²SCAN+rVV10": [26.85, 26.85], "PBEsol": [36.67, 36.67], "LDA": [24.02, 24.02]}, "energy_stored_in_each_field_J_per_cm3": {"r²SCAN+rVV10": [11.3, 11.3], "PBEsol": [11.54, 11.54], "LDA": [10.91, 10.91]}}, "soft_mode_along_a_b_c_per_cm": {"r²SCAN+rVV10": [110, 110, 106], "PBEsol": [105, 105, 75], "LDA": [129, 129, 124]}, "its_share_of_the_ions'_permittivity": {"r²SCAN+rVV10": [0.99, 0.99, 1.0], "PBEsol": [0.49, 0.49, 1.0], "LDA": [0.97, 0.97, 1.0]}, "the_cell's_lowest_and_highest_optical_vibration_per_cm": {"PBEsol": [13, 795]}, "gap_eV": {"r²SCAN+rVV10": 2.21, "PBEsol": 1.87, "LDA": 1.84, "HSE06": 3.4, "dielectric-dependent hybrid": 3.0, "G₀W₀": 3.56}, "dielectric-dependent_hybrid's_share_of_exact_exchange": 0.127, "space_group": {"r²SCAN+rVV10": "P4_2/mnm", "PBEsol": "I2_12_12_1", "LDA": "P4_2/mnm"}, "a_b_c_A": {"r²SCAN+rVV10": [4.584, 4.584, 2.951], "PBEsol": [4.593, 4.593, 2.939], "LDA": [4.552, 4.552, 2.919]}, "angles_deg": {"r²SCAN+rVV10": [90.0, 90.0, 90.0], "PBEsol": [90.0, 90.0, 90.0], "LDA": [90.0, 90.0, 90.0]}, "volume_per_formula_unit_A3": {"r²SCAN+rVV10": 31.0, "PBEsol": 31.0, "LDA": 30.24}, "mean_polar_shift_of_Ti_along_a_b_c_A": {"r²SCAN+rVV10": [0.0, 0.0, 0.0], "PBEsol": [0.0, 0.0, 0.0], "LDA": [0.0, 0.0, 0.0]}, "saddles_that_it_left": {"PBEsol": ["P4_2/mnm, with a vibration of 25i per cm, for a gain of 0.06 meV per formula unit", "Imma, with a vibration of 20i per cm, for a gain of 0.02 meV per formula unit"]}, "what_explains_them_in_r²SCAN+rVV10": {"by_element": {"Ti": {"mean_bond_A": 1.954, "shortest_bond_A": 1.945, "coordination": 6.0, "largest_shift_A": 0.0, "mean_PBEsol_born_charge_along_a_b_c_e": [6.29, 6.29, 7.65]}, "O": {"largest_shift_A": 0.0, "mean_PBEsol_born_charge_along_a_b_c_e": [-3.14, -3.14, -3.83]}}, "framework's_bonds": {"ideal": 48, "lost": 0, "new": 0}, "valence_edge": {"over_the_mean_potential_at_the_oxygen_cores_eV": 122.78, "elements'_shares": {"O": 0.97}}, "conduction_edge": {"over_the_mean_potential_at_the_oxygen_cores_eV": 124.99, "elements'_shares": {"Ti": 0.96}}}, "second_code": {"method": "PBEsol in Quantum ESPRESSO 7.5, with PseudoDojo's norm-conserving potentials at 100 Ry, on VASP's PBEsol structure and k-points. It has its own optical permittivity, Born charges and forces, with the ions free only along VASP's responses to fields. A negative inverse means that this structure is unstable there.", "1000_over_each_principal_static_permittivity": {"VASP": [1.2, 3.5, 3.5], "Quantum ESPRESSO": [1.4, 3.8, 3.9]}, "mean_optical_permittivity": {"VASP": 7.79, "Quantum ESPRESSO": 7.67}, "its_pressure_less_VASP's_GPa": -0.6}, "wholly_in_r²SCAN+rVV10": {"method": "The same structure and force constants, with r²SCAN+rVV10's own optical permittivity and Born charges, from finite fields on a k-mesh of their own. In tests in PBEsol, such meshes made the optical permittivity 2 to 3% too low.", "static_permittivity_along_a_b_c": [258, 258, 414], "optical_permittivity_along_a_b_c": [6.35, 6.35, 7.63]}, "r²SCAN+rVV10_structure": {"cell_A": [[4.584, 4.584, 0.0], [4.584, -4.584, 0.0], [-4.584, 0.0, -5.901]], "fractional_positions": {"Ti": "0.3750 0.8750 0.7500; 0.1250 0.6250 0.2500; 0.8750 0.3750 0.7500; 0.2500 0.2500 0.5000; 0.6250 0.1250 0.2500; 0.0000 0.0000 0.0000; 0.7500 0.7500 0.5000; 0.5000 0.5000 0.0000", "O": "0.3750 0.1794 0.7500; 0.3750 0.5706 0.7500; 0.0544 0.7500 0.5000; 0.4456 0.7500 0.5000; 0.1250 0.3206 0.2500; 0.1250 0.9294 0.2500; 0.1956 0.5000 0.0000; 0.8750 0.0706 0.7500; 0.8750 0.6794 0.7500; 0.5544 0.2500 0.5000; 0.9456 0.2500 0.5000; 0.6250 0.4294 0.2500; 0.3044 0.0000 0.0000; 0.6956 0.0000 0.0000; 0.6250 0.8206 0.2500; 0.8044 0.5000 0.0000"}}, "notes_on_the_results": {"doubts": ["The functionals differ more than twofold on the static permittivity along c (the most polarisable axis in PBEsol).", "In PBEsol a vibration is so flat that the space group, and the directions of any tilts or polarisation, aren't settled."]}, "run_times": ["a search with the learned potential PET-MAD, 5 runs (12 to 24 atoms): 31 to 65 s each on 16 vCPUs (AMD EPYC).", "PBEsol permittivity and Born charges by perturbation theory in Quantum ESPRESSO (24 atoms): 2,481 s on 16 vCPUs (AMD EPYC).", "PBEsol forces on displaced atoms in Quantum ESPRESSO, 3 runs (24 atoms): 503 to 841 s each on 16 vCPUs (AMD EPYC).", "a relaxation with the learned potential PET-MAD (12 atoms): 36 s on 8 vCPUs (Intel Xeon)."]}